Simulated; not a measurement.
{"formula": "NaAlAs2O7", "space_group": "P2_1/c", "property": "refractive index and optical absorption", "method": {"name": "r²SCAN by independent particles, moved to HSE06's gap, without excitons, local fields, phonons or spin–orbit coupling", "program": "dft", "known_error": "In our tests on 54 crystals with direct gaps over 1.2 eV, it missed the refractive index measured below the gap by 3% on average, while Abbe numbers were about a quarter too high, and absorption near the edge was often only half the measured."}, "notes": ["The remaining notes are on the crystal's structure and ground state.", "The gap in r²SCAN is typically 20 to 30% too narrow, by our tests."], "values": {"refractive_index_at_long_wavelengths": 1.71, "electronic_permittivity": 2.92, "refractive_index_at_589_nm": 1.73, "refractive_index_at_589_nm_by_polarisation": {"at 6° from a": 1.72, "along b": 1.73, "nearly perpendicular to the ab plane": 1.73}, "birefringence_at_long_wavelengths": 0.018, "birefringence_at_589_nm": 0.018, "abbe_number": 55, "onset_of_direct_absorption_at_1_per_μm_eV": 5.52, "onset_above_band_gap_eV": 0.32, "onset_of_direct_absorption_at_10_per_μm_eV": 6.49, "direct_absorption_at_589_nm_per_μm": 0, "efficiency_of_an_ideal_solar_cell_0.5_μm_thick_by_direct_absorption_percent": 0.0}, "structure": {"cell": {"a": 6.932, "b": 8.127, "c": 9.558, "beta": 107.58}, "sites": [["Na", "4e", 0.1922, 0.1389, 0.0306], ["Al", "4e", 0.2798, 0.726, 0.9939], ["As", "4e", 0.0568, 0.5358, 0.2024], ["As", "4e", 0.4847, 0.0885, 0.7078], ["O", "4e", 0.073, 0.6831, 0.0844], ["O", "4e", 0.0986, 0.6051, 0.3744], ["O", "4e", 0.1655, 0.5593, 0.8529], ["O", "4e", 0.2319, 0.1254, 0.7128], ["O", "4e", 0.3751, 0.5912, 0.6168], ["O", "4e", 0.4668, 0.5962, 0.1331], ["O", "4e", 0.4797, 0.7448, 0.8962]], "relaxed_in": "r²SCAN", "starting_structure": "a measured one from the Crystallography Open Database"}, "ground_state": {"method": "r²SCAN", "program": "dft", "energy_above_hull_meV_per_atom": 0, "magnetic_order": "none"}, "notes_on_the_results": {"notes": ["Every transition is moved up by 1.26 eV, which makes the least direct gap 5.22 eV, as in HSE06. The band gap in HSE06 is 5.20 eV, and without phonons nothing is absorbed between the two.", "The transition across r²SCAN's least direct gap, at Γ, is forbidden or nearly so: its Kane energy 2|p|²/m is under 0.01 eV. The first transition at that point whose mean Kane energy is 1 eV or more lies 0.85 eV higher.", "Some polarisation reaches 1 per μm at 5.34 eV, and at 5.94 eV all of them do, a spread of 0.60 eV. The first polarisation lies at 24° from c and the last at 40° from a, 88° apart.", "Up to 12 eV, the mean ε₂, smoothed by 0.1 eV, has a peak of 2.0 at 8.6 eV.", "The onsets share the error of HSE06's gap. In our tests on crystals other than halides to which it gave 4 to 6 eV, HSE06 missed 14 measured band gaps by 0.4 eV on average, nearly always too narrow, and 28 edges of absorption by as much, either way."]}, "run_times": {"this_property": ["HSE06 single point with band energies (44 atoms, 12 k-points, bands at 6 k-points): 35 s on 16 vCPUs (AMD EPYC).", "r²SCAN single point with independent-particle optics (44 atoms, 36 k-points, 285 bands, k·p interpolation between the k-points): 57 s on 16 vCPUs (AMD EPYC).", "r²SCAN single point with independent-particle optics (44 atoms, 36 k-points, 1 k-point for the optics, 71 empty bands): 22 s on 16 vCPUs (AMD EPYC).", "Together these used 30 vCPU-minutes."]}}